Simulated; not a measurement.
{"formula": "K2Cd(CN)4", "space_group": "Fd-3m", "property": "the elastic constants, and the bulk, shear and Young's moduli, in HSE06", "method": {"name": "small strains in HSE06, starting from the crystal as relaxed in HSE06", "program": "dft", "run_in": "HSE06", "as_run": ["The DFT code strained the relaxed crystal in HSE06. Its stresses are corrected for a coarse k-mesh by runs of r²SCAN."], "in_general": "The crystal is relaxed in HSE06, with D3 dispersion if its ground state is in HSE06+D3 or has layers, chains or molecules, and strained slightly along each independent direction, in its magnetic order. Each cell's atoms are relaxed on a coarse k-mesh, and r²SCAN's change of stress on a fine one corrects for that, except in magnetic, correlated or nearly gapless insulators. The moduli are Hill's means at 0 K. The DFT code relaxes the crystal and each strained cell's atoms, and gives the stresses. Our own scripts combine them and fit the constants."}, "notes": ["The DFT code strained the relaxed crystal in HSE06. Its stresses are corrected for a coarse k-mesh by runs of r²SCAN."], "values": {"bulk_modulus_in_HSE06_in_GPa": 16, "shear_modulus_in_HSE06_in_GPa": 4, "Young's_modulus_in_HSE06_in_GPa": 10}, "structure": {"origin_choice": 2, "cell": {"a": 12.974}, "sites": [["K", "16c", 0, 0, 0], ["Cd", "8b", 0.375, 0.375, 0.375], ["C", "32e", 0.2764, 0.2764, 0.2764], ["N", "32e", 0.2249, 0.2249, 0.2249]], "relaxed_in": "HSE06", "starting_structure": "a calculated one from the Materials Project"}, "notes_on_the_results": {"notes": ["Elastic constants in GPa (atoms relaxed under strains of about 1%): C₁₁ = 21.4, C₁₂ = 12.6, C₄₄ = 3.2.", "A polycrystal, by Hill's mean: bulk modulus 15.5 GPa, shear modulus 3.6 GPa, Young's modulus 10.0 GPa, Poisson's ratio 0.39.", "Held at the hybrid's lattice and not its own, and with its atoms relaxed, r²SCAN gives a bulk modulus of 14.6 GPa and a shear modulus of 3.3 GPa."]}, "run_times": {"this_calculation": ["r²SCAN relaxation in a fixed cell for the elastic constants, 3 runs (22 atoms, 4×4×4 k-mesh, 4 steps): 18 to 49 s each on 16 vCPUs, summing to 88 s.", "HSE06 relaxation in a fixed cell for the elastic constants, 2 runs (22 atoms, 2×2×2 k-mesh): 13 s (2 steps) and 19 s (3 steps) on 16 vCPUs.", "r²SCAN single point for the elastic constants, 4 runs (22 atoms): from 29 s (2×2×2 k-mesh) to 64 s (4×4×4 k-mesh) on 4 vCPUs (Intel Xeon), summing to 3.0 min.", "Together these used 44 vCPU-minutes."]}}